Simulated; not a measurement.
{"formula": "Y2OS", "space_group": "P4/nmm", "property": "plasma frequency and Fermi velocity", "method": {"name": "r²SCAN", "program": "The DFT code and BoltzTraP2 26.3.1", "known_error": "In our tests on 28 metals, its plasma frequencies missed the measured ones by 13% in the median and were mostly too high, most of all in the magnets Fe and FeSn, at 1.7 and 2.6 times the measured."}, "notes": ["BoltzTraP2 interpolated the bands from 1989 irreducible k-points. The sums over the Fermi surface are at 300 K, without spin–orbit coupling. The plasma frequency is Drude's, unscreened. All electrons are taken to have one mean free path λ, which isn't calculated. Correlations that make electrons heavier are left out."], "caution": "Some of these results are doubtful; see the notes after them.", "values": {"plasma_frequency_eV": 1.46, "rms_fermi_velocity_1e5_m_per_s": 3.4, "resistivity_times_mean_free_path_1e-16_ohm_m2": 88.6, "lowest_plasma_frequency_eV": 1.17, "highest_plasma_frequency_eV": 1.9, "resistivity_times_mean_free_path_along_best_axis_1e-16_ohm_m2": 52.2, "resistivity_times_mean_free_path_along_worst_axis_1e-16_ohm_m2": 136}, "structure": {"origin_choice": 2, "cell": {"a": 3.896, "c": 10.857}, "sites": [["Y", "2c", 0.25, 0.25, 0.0992], ["Y", "2c", 0.25, 0.25, 0.6127], ["O", "2a", 0.75, 0.25, 0], ["S", "2c", 0.25, 0.25, 0.3626]], "relaxed_in": "r²SCAN", "starting_structure": "a calculated one from the Alexandria database"}, "ground_state": {"method": "r²SCAN", "program": "dft", "energy_above_hull_meV_per_atom": 90, "magnetic_order": "none"}, "notes_on_the_results": {"notes": ["The plasma frequency is 1.17 eV in the ab plane and 1.90 along c, with a root mean square of 1.46. On their own k-mesh, these sums have 0.14 states per eV and atom at the Fermi level.", "The resistivity times λ is 136 × 10⁻¹⁶ Ω m² in the ab plane and 52.2 along c, with a harmonic mean of 88.6.", "In this method it has few carriers, whose number rests on a slight overlap of the bands, so these figures are only rough.", "The remaining notes are on the crystal's structure and ground state.", "The ground state's bands, in r²SCAN, touch or overlap only slightly, and that functional can close a real gap."]}, "run_times": {"this_property": ["r²SCAN single point with band energies, 2 runs (8 atoms, 294 k-points): 16 s (bands at 56 k-points) and 16 s (bands at 132 k-points) on 4 vCPUs (AMD EPYC).", "r²SCAN single point with band energies, 7 runs (8 atoms, 294 k-points): from 7 s (bands at 320 k-points) to 18 s (bands at 1,989 k-points) on 16 vCPUs (AMD EPYC), summing to 76 s.", "BoltzTraP2, band interpolation and Boltzmann transport, 5 runs (8 atoms, 4 bands): from 3 s (56 irreducible k-points) to 30 s (1,989 irreducible k-points) on 4 vCPUs (AMD EPYC), summing to 48 s.", "Together these used 26 vCPU-minutes."]}}